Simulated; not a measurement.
{"title": "CF₃• breaking the Si–O back bond of (*O)₂SiF₂, from the O side, on amorphous SiO₂ with 4.1 F per nm², at site 2", "sort": "a radical's attack on a back bond", "process": "chemical etching, by neutral molecules or atoms in a vacuum, with no ions, light or solvent", "equation": "(*O)₂SiF₂ + CF₃(g) → (*O)SiF₂• + *OCF₃", "notation": "A star marks an atom that is bound to the rest of the solid, a dot a dangling bond, and (g) one molecule or atom in the gas.", "surface": "amorphous SiO₂ with 4.1 F per nm². The values are those of this slab's site 2 alone, and a glass's other sites can differ widely, even with the same formula.", "molecules": ["CF₃, trifluoromethyl radical"], "series": [{"series": "A radical breaks one of a surface atom's bonds (the surface: amorphous SiO₂ with 4.1 F per nm²; the site: 2; the bond: to *O (a back bond); the atom's end groups: F₂; the atom's bonds to the solid: 2; the atom that the radical attacks: its neighbour)", "what_changes": "the etchant", "here": "CF₃"}, {"series": "A radical breaks one of a surface atom's bonds (the etchant: CF₃; the surface: amorphous SiO₂ with 4.1 F per nm²; the site: 2; the bond: to *O (a back bond); the atom's end groups: F₂; the atom's bonds to the solid: 2)", "what_changes": "the atom that the radical attacks", "here": "its neighbour"}, {"series": "A radical breaks one of a surface atom's bonds (the etchant: CF₃; the atom's end groups: F₂; the atom's bonds to the solid: 2; the atom that the radical attacks: its neighbour; the kind of bond: one to the solid)", "what_changes": "the surface and its site", "here": "amorphous SiO₂ with 4.1 F per nm²; site 2; (*O)₂SiF₂; bond to *O (a back bond)"}, {"series": "A radical breaks one of a surface atom's bonds (the etchant: CF₃; the surface: amorphous SiO₂ with 4.1 F per nm²; the site: 2; the atom's end groups at first: F₂; the atom that the radical attacks: its neighbour; the kind of bond: one to the solid; the earlier steps' gas: HF)", "what_changes": "the number of earlier steps on that atom", "here": "0, (*O)₂SiF₂, bond to *O (a back bond)"}], "method": {"slab": "The slab was cut from a glass that the learned potential PET-MAD-S 1.6 quenched from the melt, and that r²SCAN+rVV10 relaxed to zero stress. Its lower part is held, and the cut bonds there are capped with H or OH. That potential chose which silanols to condense, and annealed the top, and r²SCAN+rVV10 then chose among several forms. F took the place of every silanol's OH, and one Si bears two. For this record DFT relaxed all but the 34 held atoms of the slab's 95 (Si₂₉H₆O₅₄F₆), in a periodic cell of 12.05 by 12.04 Å at 91° (1.45 nm²) that is 25 Å high. The cell's sides and the held atoms' places were set beforehand, with our DFT code, another plane-wave PAW code.", "dft": "Plane-wave PAW DFT in VASP 6.6.1, with a cutoff of 500 eV, the Γ point alone, Gaussian smearing of 0.01 eV and a dipole correction. Each gas is one molecule in a box, at the same cutoff. The PAW datasets are VASP's C_GW_new, F_GW_new, H_GW, O_GW_new and Si, whose projectors are applied in real space on slabs. Structures were converged on r²SCAN+rVV10's own forces, to 0.03 eV/Å unless a doubt says otherwise, by our optimiser, in which a learned potential only chooses the next point. Each energy is then a single point from a fresh start, with its total moment held at a whole number. Where a closed shell on a slab had orbitals that polarise easily, or a narrow gap, a start with opposed moments was tried too, and a triplet if that won, if the gap was narrow or, in r²SCAN+rVV10, if one atom had filled and empty levels close together. A molecule with a small gap was tried at other total moments. Other methods began from r²SCAN+rVV10's moments, and on a slab kept an open shell's total. The lowest state is given, and that search can miss a lower one. The values in HSE06-D3(BJ), rev-vdW-DF2 and RPBE are such single points on r²SCAN+rVV10's structures, and not those methods' own minima or saddles. RPBE has no dispersion term, so can put a state that dispersion binds, as it does a large adsorbed molecule, far too high. Short launches in RPBE start each run, seed its spins, and print the charges of r²SCAN+rVV10's orbitals, which they then hold still. Their energies and forces, of which VASP can warn, aren't used. HSE06's exact exchange is on VASP's coarser grid (PRECFOCK = Fast), which by an estimate puts about 1% of such cases off by 0.02 to 0.05 eV, or over 10% of a small value.", "search": "Paths were searched with the potential PET-MAD (PET-MAD-S 1.6, learned from r²SCAN without spin), with D3(BJ) added. From 2 choices of reacting atoms it relaxed 112 poses with the bonds half made, tried to climb from 16 of them to saddles, and drove the bonds from 10 other starts, and found 15 paths, repeats included. 2 of the lowest paths were then tried in DFT. The record gives one that runs downhill from the gas if there is one, and otherwise the lowest, preferring those without side reactions. Each saddle has a negative curvature in DFT, and was followed down on both sides. A lower path, or another reaction altogether, may exist. Any barrier between the gas and the path's start wasn't searched for in DFT. Beside those counts, a second search from 32 new starts, with another learned potential, offered DFT one further path. Paths that begin after some other reaction were refused. The lowest product was also sought by a second search, from new starts. Products with no other broken bond were also sought from every side of the bond. In a further try DFT led the etchant to the bond along 5 open lines, which PET-MAD had helped to choose. On a line, one of the etchant's atoms was held near points 0.2 Å apart while the rest relaxed roughly, and was then let go. Saddles were sought freely from the humps of any line that ended as asked. Of 5 starts, none gave the step's new bonds with no other change, and none took the etchant to another atom or bond.", "clusters": "A value “on a cluster” is the slab's in HSE06-D3(BJ), plus the named method's less HSE06-D3(BJ)'s on CH3F6O4Si2, which is cut from each structure around the reacting atoms, with H on its 3 cut bonds. A gas is its own cluster. Those runs are PySCF's, all-electron and scalar-relativistic (X2C), with density fitting and no counterpoise correction. The functionals are in x2c-TZVPPall with added diffuse functions, and the VV10 and rVV10 terms are evaluated on densities that were converged without them. Whatever the cluster leaves out, such as most of a molecule's binding by dispersion, stays the hybrid's. As a test of the cut, the change from r²SCAN+rVV10 to HSE06-D3(BJ) in the barrier differs by 0.04 eV between cluster and slab, or 2% of that value. In six steps of deposition, ωB97M-V's values on a cluster lay a mean 0.07 eV (6%) from its values on the whole slab in our DFT code, mostly binding more, and 0.19 eV (25%) for one adsorption.", "zero_point_terms": "They are harmonic, from the vibrations of 10 atoms at and around the reacting bonds, with all the others held. DFT's are from central differences of 0.03 Å, which soften the turning of an X–H, so that a free H₂'s or HF's reads up to about 200i cm⁻¹. "}, "known_errors": ["For five abstractions of H from silanes and germane by H or Br atoms in the gas, whose measured activation energies are 0.03 to 0.22 eV, r²SCAN+rVV10 and HSE06-D3(BJ) gave no barrier, and CCSD(T) on r²SCAN+rVV10's paths was 67% too low, so all missed our mark. The highest step of one atom's removal didn't predict the measured activation energies of eight whole etches of Si and SiO₂, and missed our mark. Three of those, all by halogens or their atoms, had a stage for which no path to a stable product was found, and the other five were off by 0.8 eV on average (about 80%). These checks, and any counts of repeated searches, are from calculations in our DFT code, another code. The quickest 26 of 28 steps that were searched afresh in both codes had the same sort of outcome, though in one a search found only a part of the path. Their r²SCAN+rVV10 barriers and other energies differed by a mean 0.018 eV (under 2%), and by at most 0.05 eV but for two reaction energies (0.13 and 0.28 eV), whose searches probably found different products. The other 2 weren't compared.", "In a random 44 steps with a whole barrier, a harder search from another seed moved that by a mean 0.04 eV (3%), and lowered no highest saddle by over 0.05 eV, but in two it found only a barrier 0.3 or 0.5 eV (5 or 48%) higher. Of eight with a partial or stray path, it lowered one by 1.05 eV (75% of those barriers' mean). Of 11 with no barrier, it gave a saddle in one. ", "Energies are electronic ones, extrapolated to no smearing, with no zero-point, thermal or entropy terms and no spin–orbit coupling. They hold for this slab and coverage, and the slab's size wasn't varied for this case.", "A radical's barrier depends on the side from which it comes, and even a harder search can miss the best side. "], "doubts": ["Semilocal DFT spreads an unpaired electron too widely, which usually lowers a radical's barriers, and can remove them."], "reacting_bonds": {"mechanism_searched": "The radical binds to O, and the bond parts. An attack on the bond's other atom is another step.", "site_and_mechanism": "directly", "bonds_to_form": ["O70–C96"], "bonds_to_break": ["Si72–O70"]}, "outcome": "One saddle was found on the path.", "values": [{"quantity": "barrier", "definition": "The energy of the saddle less that of the adsorbed complex. The path itself starts 0.14 eV above the latter, and no barrier between those two was calculated.", "eV": {"r²SCAN+rVV10": 2.45, "HSE06-D3(BJ)": 2.56, "rev-vdW-DF2": 2.18, "RPBE": 2.16, "ωB97M-V on a cluster": 2.73}, "agreement": "The slab's 3 methods with dispersion span 0.38 eV, or 16% of r²SCAN+rVV10's value.", "zero_point_term_to_add_eV": {"r²SCAN+rVV10": -0.03}}, {"quantity": "saddle's energy from the gas", "definition": "The energy of the saddle less that of the reactants apart. It's negative where the saddle lies below the gas's level.", "eV": {"r²SCAN+rVV10": 2.13, "HSE06-D3(BJ)": 2.35, "rev-vdW-DF2": 1.95, "RPBE": 2.54, "ωB97M-V on a cluster": 2.52}, "agreement": "The slab's 3 methods with dispersion agree on the sign, and span 0.40 eV, or 19% of r²SCAN+rVV10's value. RPBE, without dispersion, has the same sign as r²SCAN+rVV10.", "zero_point_term_to_add_eV": {"r²SCAN+rVV10": -0.01}}, {"quantity": "reverse barrier", "definition": "The energy of the saddle less that of the path's end.", "eV": {"r²SCAN+rVV10": 0.47, "HSE06-D3(BJ)": 0.56, "rev-vdW-DF2": 0.38, "RPBE": 0.25, "ωB97M-V on a cluster": 0.65}, "agreement": "The slab's 3 methods with dispersion span 0.18 eV, or 38% of r²SCAN+rVV10's value.", "zero_point_term_to_add_eV": {"r²SCAN+rVV10": -0.05}}, {"quantity": "largest rise", "definition": "Each method's own largest rise from one state to a later one, between the reactants and the products, among the states that it calculated. In r²SCAN+rVV10 it's from the adsorbed complex to the saddle.", "eV": {"r²SCAN+rVV10": 2.45, "HSE06-D3(BJ)": 2.56, "rev-vdW-DF2": 2.18, "RPBE": 2.54, "ωB97M-V on a cluster": 2.73}, "agreement": "The slab's 3 methods with dispersion span 0.38 eV, or 16% of r²SCAN+rVV10's value.", "zero_point_term_to_add_eV": {"r²SCAN+rVV10": -0.03}}, {"quantity": "adsorption energy", "definition": "The energy of the adsorbed complex less that of the reactants apart. It's negative where the gas binds, before it reacts. Only places near the reacting sites were searched.", "eV": {"r²SCAN+rVV10": -0.32, "HSE06-D3(BJ)": -0.21, "rev-vdW-DF2": -0.24, "RPBE": 0.38, "ωB97M-V on a cluster": -0.21}, "agreement": "The slab's 3 methods with dispersion agree on the sign, and span 0.11 eV, or 34% of r²SCAN+rVV10's value. RPBE, without dispersion, has the opposite sign to r²SCAN+rVV10.", "zero_point_term_to_add_eV": {"r²SCAN+rVV10": 0.01}}, {"quantity": "reaction energy", "definition": "The energy of the path's end less that of the reactants apart. It's negative where the step releases energy. The product is the minimum in which this path ends, and may not be the lowest.", "eV": {"r²SCAN+rVV10": 1.66, "HSE06-D3(BJ)": 1.78, "rev-vdW-DF2": 1.56, "RPBE": 2.29, "ωB97M-V on a cluster": 1.87}, "agreement": "The slab's 3 methods with dispersion agree on the sign, and span 0.22 eV, or 13% of r²SCAN+rVV10's value. RPBE, without dispersion, has the same sign as r²SCAN+rVV10.", "zero_point_term_to_add_eV": {"r²SCAN+rVV10": 0.04}}, {"quantity": "reaction energy to the lowest product found", "definition": "The same equation's energy, to the lowest product of a separate search over sites and conformers, which a learned potential proposed and DFT relaxed. No path to that product was calculated. This case's series take this value. Its route or site: directly. In it O70 is bonded to C96 and Si79; Si72 is bonded to F92, F93 and O60; C96 is bonded to F97, F99, F98 and O70.", "eV": {"r²SCAN+rVV10": 1.38, "HSE06-D3(BJ)": 1.4, "rev-vdW-DF2": 1.25, "RPBE": 1.78}, "agreement": "The slab's 3 methods with dispersion agree on the sign, and span 0.15 eV, or 11% of r²SCAN+rVV10's value. RPBE, without dispersion, has the same sign as r²SCAN+rVV10."}], "rate_constants": {"about": "log₁₀ of rates in s⁻¹ over one saddle at one site, by harmonic transition-state theory. Each takes its method's energies, and r²SCAN+rVV10's quantum vibrations of the atoms that the zero-point terms cover, with those under 50 cm⁻¹ raised to that. The spread is that of the methods with dispersion. It isn't the whole error, since tunnelling, other paths, anharmonic motion and the other atoms' entropy are left out. None is given where a barrier is too low for the theory, or from a molecule that the method binds by under 3kT. They haven't been checked against measurements, and aren't rates of growth or etching.", "tables": [{"of": "From the gas over the saddle. It's for a free site and an ideal gas at 1 Torr, and holds while adsorbed molecules mostly desorb again. None is given where they would mostly fill the site.", "rates": [{"celsius": 25, "log10_per_second": {"r²SCAN+rVV10": -35.0, "HSE06-D3(BJ)": -38.5, "rev-vdW-DF2": -31.8, "RPBE": -41.8, "ωB97M-V on a cluster": -41.5}, "spread_in_decades": 9.7}, {"celsius": 250, "log10_per_second": {"r²SCAN+rVV10": -19.2, "HSE06-D3(BJ)": -21.2, "rev-vdW-DF2": -17.4, "RPBE": -23.1, "ωB97M-V on a cluster": -22.9}, "spread_in_decades": 5.5}, {"celsius": 600, "log10_per_second": {"r²SCAN+rVV10": -10.6, "HSE06-D3(BJ)": -11.8, "rev-vdW-DF2": -9.5, "RPBE": -12.9, "ωB97M-V on a cluster": -12.8}, "spread_in_decades": 3.3}]}, {"of": "From the adsorbed complex over the saddle. The molecule can desorb instead, so this doesn't rank gases by how readily they react.", "rates": [{"celsius": 25, "log10_per_second": {"r²SCAN+rVV10": -29.1, "HSE06-D3(BJ)": -30.9, "rev-vdW-DF2": -24.6, "RPBE": null, "ωB97M-V on a cluster": -33.9}, "spread_in_decades": 9.3}, {"celsius": 250, "log10_per_second": {"r²SCAN+rVV10": -11.5, "HSE06-D3(BJ)": -12.5, "rev-vdW-DF2": -8.9, "RPBE": null, "ωB97M-V on a cluster": -14.2}, "spread_in_decades": 5.3}, {"celsius": 600, "log10_per_second": {"r²SCAN+rVV10": -2.1, "HSE06-D3(BJ)": null, "rev-vdW-DF2": null, "RPBE": null, "ωB97M-V on a cluster": null}}]}, {"of": "Backwards from the path's end over the saddle.", "rates": [{"celsius": 25, "log10_per_second": {"r²SCAN+rVV10": 5.9, "HSE06-D3(BJ)": 4.4, "rev-vdW-DF2": 7.4, "RPBE": 9.6, "ωB97M-V on a cluster": 2.8}, "spread_in_decades": 4.6}, {"celsius": 250, "log10_per_second": {"r²SCAN+rVV10": 9.1, "HSE06-D3(BJ)": 8.2, "rev-vdW-DF2": 10.0, "RPBE": 11.3, "ωB97M-V on a cluster": 7.4}, "spread_in_decades": 2.6}, {"celsius": 600, "log10_per_second": {"r²SCAN+rVV10": 10.9, "HSE06-D3(BJ)": 10.3, "rev-vdW-DF2": 11.4, "RPBE": 12.2, "ωB97M-V on a cluster": 9.8}, "spread_in_decades": 1.6}]}]}, "notes": ["Where two minima follow each other on the path, the saddle between them wasn't located. They can differ in conformation or in bonding."], "states": {"about": "All of these are r²SCAN+rVV10's, unless a key names another method. An atom's number is its place in the cell, and a bonded neighbour is any atom within about 1.3 times the sum of the covalent radii, which at a saddle can be a mere contact. Energies count from the surface before the step, with any arriving gas far away. An imaginary wavenumber is from DFT's curvature along a direction that the optimiser's model gave, so its size is roughly a lower limit. Stiff vibrations are the harmonic ones above 1300 cm⁻¹, of the atoms around the reacting bonds alone. An atom's moment is that within its Voronoi cell. A slab's gap and edges are those of the whole thin slab at its k-points, surface states and underside included, so they aren't the material's own. Where a molecule has no bound empty level, its LUMO is a state of its box. The dipole is the whole cell's, and is positive where its positive end is on top. Bader's charges are from VASP's smooth valence density, in basins that critic2 found, and in tests lay up to 0.23 e from those of our DFT code (about 6% of Si's, and 10% of H's). ", "in_order": [{"state": "the surface before the step", "is": "a minimum", "lengths_Å": {"Si72–O70": 1.61}, "bonded_neighbours_Å": {"O70": "Si79 1.61, Si72 1.61", "Si72": "F92 1.56, F93 1.58, O60 1.60, O70 1.61"}, "bader_charges_e": {"O70": -1.61, "Si72": 3.27}, "gap_eV": {"r²SCAN+rVV10": 6.49, "HSE06-D3(BJ)": 7.63}, "band_edges_from_the_vacuum_eV": {"r²SCAN+rVV10": {"highest_filled": -8.84, "lowest_empty": -2.35}, "HSE06-D3(BJ)": {"highest_filled": -9.82, "lowest_empty": -2.19}}, "dipole_e_Å": -0.9, "angles_deg": {"Si72–O70–Si79": 128}}, {"state": "the arriving gas", "is": "a molecule of CF₃", "bonded_neighbours_Å": {"C96": "F97 1.32, F98 1.32, F99 1.32"}, "bader_charges_e": {"C96": 1.97}, "moments_muB": {"molecule": 1.0, "C96": 0.73}, "homo_lumo_gap_eV": {"r²SCAN+rVV10": 3.85, "HSE06-D3(BJ)": 4.78}}, {"state": "the adsorbed complex", "is": "a minimum off the path, the lowest that was found with the gas whole, which may lie at another site", "energy_eV": -0.32, "lengths_Å": {"F99–F92": 2.73, "C96–O56": 2.95}, "bonded_neighbours_Å": {"O56": "Si62 1.63, Si41 1.64", "F92": "Si72 1.56", "C96": "F99 1.32, F98 1.32, F97 1.32", "F99": "C96 1.32"}, "bader_charges_e": {"O56": -1.62, "F92": -0.82, "C96": 1.97, "F99": -0.66, "sum over the atoms from the gas": -0.01}, "moments_muB": {"cell": 1.0, "C96": 0.71}, "gap_eV": {"r²SCAN+rVV10": 3.71, "HSE06-D3(BJ)": 4.74}, "dipole_e_Å": -0.92}, {"state": "the path's start", "is": "a minimum", "energy_eV": -0.19, "lengths_Å": {"O70–C96": 3.12, "Si72–O70": 1.62}}, {"state": "intermediate 1", "is": "a minimum", "energy_eV": -0.23, "lengths_Å": {"O70–C96": 3.18, "Si72–O70": 1.62}}, {"state": "the saddle", "is": "a saddle", "energy_eV": 2.13, "lengths_Å": {"O70–C96": 1.65, "Si72–O70": 1.82}, "angles_deg": {"Si72–O70–C96": 135}, "imaginary_wavenumber_per_cm": 563, "stiff_vibrations_per_cm": [1315], "bonded_neighbours_Å": {"O70": "C96 1.65, Si79 1.73, Si72 1.82", "Si72": "F92 1.58, F93 1.60, O60 1.61, O70 1.82", "C96": "F97 1.30, F99 1.31, F98 1.31, O70 1.65"}, "bader_charges_e": {"O70": -1.48, "Si72": 2.98, "C96": 2.3, "sum over the atoms from the gas": 0.34}, "moments_muB": {"cell": 1.0, "Si72": 0.27, "C96": 0.22, "Si79": 0.17}, "gap_eV": {"r²SCAN+rVV10": 2.08, "HSE06-D3(BJ)": 2.63}, "dipole_e_Å": -0.75}, {"state": "the path's end", "is": "a minimum", "energy_eV": 1.66, "lengths_Å": {"O70–C96": 1.37, "Si72–O70": 2.64}, "bonded_neighbours_Å": {"O70": "C96 1.37, Si79 1.68", "Si72": "F92 1.58, F93 1.59, O60 1.61, Si79 2.85", "C96": "F97 1.32, F99 1.33, F98 1.34, O70 1.37"}, "bader_charges_e": {"O70": -1.4, "Si72": 2.54, "C96": 2.54, "sum over the atoms from the gas": 0.57}, "moments_muB": {"cell": 1.0, "Si72": 0.55}, "gap_eV": {"r²SCAN+rVV10": 2.65, "HSE06-D3(BJ)": 3.3}, "dipole_e_Å": -0.96}]}, "structures": {"about": "Positions in Å of the reacting groups and the atoms that hold them, with the vacuum along +z. The minima and saddles are r²SCAN+rVV10's. The slab is periodic in its plane, so two bonded atoms may be printed a cell apart.", "the path's start": "O60 7.99 5.92 13.03; O70 9.70 6.71 14.93; Si72 8.53 5.67 14.51; Si79 11.30 6.48 14.89; F92 7.36 5.77 15.53; F93 9.18 4.23 14.58; C96 9.51 8.77 17.25; F97 8.24 8.42 17.20; F98 9.84 9.15 18.47; F99 9.78 9.72 16.37", "the saddle": "O60 8.06 5.94 13.05; O70 9.59 7.05 15.20; Si72 8.70 5.62 14.49; Si79 11.18 6.49 14.81; F92 7.51 5.67 15.53; F93 9.16 4.09 14.60; C96 9.20 8.25 16.25; F97 7.90 8.26 16.34; F98 9.77 7.96 17.39; F99 9.65 9.38 15.75", "the path's end": "O60 7.98 5.84 12.97; O70 9.83 7.80 14.96; Si72 8.78 5.47 14.32; Si79 11.20 6.83 14.95; F92 7.83 5.69 15.56; F93 9.26 3.95 14.37; C96 9.40 8.44 16.09; F97 8.08 8.46 16.11; F98 9.83 7.81 17.20; F99 9.86 9.69 16.13"}, "notes_on_the_results": {"doubts": ["This is one patch of 1.5 nm² of one glass, whose sites differ from each other and from other patches'. It has strained small rings, and hollows about 5 Å deep. Its highest filled level lies at its back."]}, "run_times": ["search for the step's paths with the learned potential PET-MAD and D3(BJ) (99 atoms): 2,577 s on 16 vCPUs (AMD EPYC).", "starts for a second search with the learned potential PET-MAD and D3(BJ) (99 atoms): 469 s on 8 vCPUs (AMD EPYC).", "searches for saddles and their ends with a learned potential, and not DFT (99 atoms): 130 s on one shared H100.", "single points on a second search's paths with the learned potential PET-MAD and D3(BJ) (99 atoms): 35 s on 4 vCPUs (AMD EPYC).", "search for the lowest product with the learned potential PET-MAD and D3(BJ) (99 atoms): 354 s on 16 vCPUs (Intel Xeon).", "first guesses at the step's saddles with the learned potential PET-MAD and D3(BJ) (99 atoms): 464 s on 16 vCPUs (AMD EPYC).", "relaxations with a learned potential, and not DFT (99 atoms): 61 s on one shared H100.", "checks of the proposed structures with the learned potential PET-MAD and D3(BJ) (99 atoms): 19 s on 8 vCPUs (AMD EPYC).", "search for open lines to the bond with the learned potential PET-MAD and D3(BJ) (99 atoms): 1,016 s on 16 vCPUs (AMD EPYC).", "search for an intact product with the learned potential PET-MAD and D3(BJ) (99 atoms): 734 s on 16 vCPUs (AMD EPYC).", "single points of a molecule or a capped cluster in HSE06-D3(BJ), ωB97M-V, r²SCAN+rVV10, in a triple-zeta basis, in PySCF, 2 runs (4 to 12 atoms): 56 to 85 s each on 8 vCPUs (AMD EPYC).", "single points of a molecule or a capped cluster in HSE06-D3(BJ), ωB97M-V, r²SCAN+rVV10, in a triple-zeta basis, in PySCF, 3 runs (16 atoms): 271 to 413 s each on 16 vCPUs (AMD EPYC)."]}